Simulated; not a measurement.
{"formula": "Cs2AgScCl6", "space_group": "Fm-3m", "property": "relaxed structure and formation energy", "method": {"name": "r²SCAN+rVV10", "program": "dft", "known_error": "On compounds with a large volume per atom in our tests, it missed measured formation enthalpies by 0.06 eV per atom and volumes by 1.7% on average. Its competing phases and elements may have used any of our builds. Put on one zero, their energies agreed within 0.13 meV per atom in nine of ten, but about one magnetic run in fifty ended in another state."}, "notes": ["A learned potential took the relaxation's first steps, and DFT finished it. No distortion of lower symmetry was looked for, except any that an order of spins or orbitals brings, so the crystal may be unstable against one.", "The hull is built from a list of measured and predicted phases of these elements, in the same method. Most of those were relaxed by a learned potential and then loosely by DFT, which in a few left the potential's cell as it was.", "In our tests the cohesive energies of 22 transition metals missed by 0.4 eV per atom on average, and a compound carries its elements' errors in proportion.", "The formation energy is relative to bcc Cs, fcc Ag, hcp Sc (ferromagnetic in r²SCAN+rVV10, unlike the real metal; the moments lower that metal by about 40 meV per Sc atom) and Cl₂ molecules.", "Our list of phases has no other structure of this formula, so none was compared.", "The relaxed crystal is itself among the listed phases, one from the Materials Project.", "r²SCAN+rVV10 puts Cu's and Ag's filled d levels too high, so such a compound's gap is typically 1 to 2 eV too narrow, and can close."], "values": {"formation_energy_eV_per_atom": -2.174, "energy_above_hull_meV_per_atom": 0, "cohesive_energy_eV_per_atom": 3.86, "band_gap_eV": 3.58, "gap_is_direct": false, "least_direct_gap_eV": 3.6, "density_g_per_cm3": 3.75, "volume_Å3_per_atom": 27.93, "magnetic_order": "none", "dimensions_of_bonding": 3, "is_polar": false, "nearest_neighbours_Å": {"Sc–Cl": 2.49, "Ag–Cl": 2.7, "Cs–Cl": 3.67}, "neighbours": {"Cs": "12 Cl at 3.67 Å [CsCl₁₂ cuboctahedron]", "Ag": "6 Cl at 2.70 Å [AgCl₆ octahedron]", "Sc": "6 Cl at 2.49 Å [ScCl₆ octahedron]", "Cl": "1 Sc at 2.49 Å, 1 Ag at 2.70 Å (Sc–Cl–Ag 180°) and 4 Cs at 3.67 Å"}, "lowest_mixture_of_other_formulas": [{"formula": "Cs3Sc2Cl9", "space_group": "R-3c", "share_of_atoms": 0.467, "formation_energy_eV_per_atom": -2.547, "structure_is_from": "the Materials Project"}, {"formula": "Cs3ScCl6", "space_group": "C2/c", "share_of_atoms": 0.333, "formation_energy_eV_per_atom": -2.495, "structure_is_from": "the Materials Project"}, {"formula": "AgCl", "space_group": "Fm-3m", "share_of_atoms": 0.2, "formation_energy_eV_per_atom": -0.673, "structure_is_from": "the Materials Project"}], "energy_above_that_mixture_meV_per_atom": -20}, "structure": {"cell": {"a": 10.376}, "sites": [["Cs", "8c", 0.25, 0.25, 0.25], ["Ag", "4a", 0, 0, 0], ["Sc", "4b", 0.5, 0.5, 0.5], ["Cl", "24e", 0.2604, 0, 0]], "relaxed_in": "r²SCAN+rVV10", "before_relaxation": {"source": "a calculated one from the Materials Project", "space_group": "Fm-3m", "cell": {"a": 10.602}, "sites": [["Cs", "8c", 0.25, 0.25, 0.25], ["Ag", "4a", 0, 0, 0], ["Sc", "4b", 0.5, 0.5, 0.5], ["Cl", "24e", 0.263, 0, 0]]}}, "notes_on_the_results": {"notes": ["Through its 6 Cl, Ag shares corners with 6 Sc. Through its 6 Cl, Sc shares corners with 6 Ag. That count leaves out Cs.", "No moments survive from a start with parallel spins.", "The band gap is indirect, from L to X. The least direct gap lies at L."]}, "run_times": {"relaxation_and_ground_state": ["r²SCAN+rVV10 single point, 2 runs (10 atoms): 4 s (5×5×5 k-mesh) and 6 s (3×3×3 k-mesh, spin-polarised) on 4 vCPUs.", "r²SCAN+rVV10 relaxation (10 atoms, 3×3×3 k-mesh, 5 steps): 11 s on 4 vCPUs (AMD EPYC).", "r²SCAN+rVV10 single point with band energies, 2 runs (10 atoms, 3×3×3 k-mesh): 7 s (bands at 22 k-points) and 18 s (bands at 7 k-points) on 4 vCPUs.", "Together these used 3.1 vCPU-minutes."]}}